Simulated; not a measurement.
{"formula": "KMg(SO4)2", "space_group": "P-1", "property": "effective masses", "method": {"name": "r²SCAN without spin–orbit coupling or phonons, as the bare bands' conductivity masses, averaged over each edge's carriers at 300 K", "program": "The DFT code and BoltzTraP2 26.3.1", "known_error": "We have no test on magnets or on bands as narrow as its holes', whose masses depend strongly on the functional, and whose real carriers often hop as small polarons."}, "notes": ["A carrier's mass is the harmonic mean over directions.", "The distance to the next band is the least at one k-point, among the states within 0.1 eV of the edge.", "A density-of-states mass is that of one band with both spins which would hold as many carriers.", "The moments are held in their order, which a real crystal may have lost at 300 K. Another order, even of nearly the same energy, can halve or double a heavy mass.", "Coordinates of k are in the reciprocal axes of the conventional cell.", "The remaining notes are on the crystal's structure and ground state.", "By the formula's charges, its anions' p bands have holes, which r²SCAN tends to spread too far. A real crystal would probably trap those, on single anions or between two, and so have a wider gap.", "r²SCAN can choose the wrong magnetic order, or give one to a crystal that really has none."], "caution": "Some of these results are doubtful; see the notes after them.", "values": {"electron_mass_mₑ": 2.1, "electron_masses_by_direction_mₑ": {"at 12° from [10−1]": 0.84, "at 8° from [1−10]": 6.5, "at 5° from [111]": 11}, "electron_density_of_states_mass_mₑ": 2.2, "effective_density_of_conduction_states_at_300_K_per_cm3": 8e+19, "conduction_bottom_at": "zone-boundary point k = (0.5, 0.5, 0.5)", "distance_to_the_next_conduction_band_of_its_spin_eV": "over 5", "distance_to_the_conduction_bottom_of_the_other_spin_eV": "over 5", "hole_mass_mₑ": 3.2, "hole_masses_by_direction_mₑ": {"at 13° from [10−1]": 1.3, "at 13° from the normal to the ac plane": 10, "at 16° from [101]": 18}, "hole_density_of_states_mass_mₑ": 6.8, "effective_density_of_valence_states_at_300_K_per_cm3": 4.4e+20, "valence_top_at": "near k = (0.36, −0.02, 0.25)", "distance_to_the_next_valence_band_of_its_spin_eV": 0.02, "distance_to_the_valence_top_of_the_other_spin_eV": 0.18}, "structure": {"cell": {"a": 5.05, "b": 5.069, "c": 7.362, "alpha": 85.84, "beta": 86.08, "gamma": 60.52}, "sites": [["K", "1a", 0, 0, 0], ["Mg", "1b", 0, 0, 0.5], ["S", "2i", 0.3512, 0.3513, 0.2714], ["O", "2i", 0.1132, 0.2724, 0.3299], ["O", "2i", 0.2757, 0.6485, 0.3346], ["O", "2i", 0.3494, 0.3695, 0.0672], ["O", "2i", 0.3486, 0.8857, 0.6703]], "relaxed_in": "r²SCAN", "starting_structure": "a calculated one from the Alexandria database"}, "ground_state": {"method": "r²SCAN", "program": "dft", "energy_above_hull_meV_per_atom": 70, "magnetic_order": "ferromagnetic", "kind_of_order_is_decided_in_this_method": false}, "notes_on_the_results": {"notes": ["Electrons, whose edge lies at the zone-boundary point k = (0.5, 0.5, 0.5): 0.84 mₑ at 12° from [10−1], 6.50 at 8° from [1−10] and 10.6 at 5° from [111], with a harmonic mean of 2.08. Their density-of-states mass, that of one band with both spins which would hold as many carriers as all their valleys do, is 2.17 mₑ. At the edge's own wavevector, the next band of its spin lies 8.91 eV higher. Among the states within 0.1 eV of the edge, that vertical distance falls to about 7.27 eV. The other spin's edge lies about 6.61 eV higher.", "HSE06 puts the valence top at Γ, so the holes' masses may differ from these.", "The gap of these bands, 0.30 eV, is well under HSE06's, 0.81, so their edges may be other states than the real ones, or have other shapes.", "The remaining notes are on the crystal's structure and ground state.", "The crystal's relaxation began in space group P-3 with 12 atoms in the primitive cell, and didn't keep that symmetry.", "The magnetic order is undecided, since the lowest states are too close to rank with confidence.", "The gap depends on the order: in r²SCAN and on the same k-points, another state, with opposed spins and no net moment, has a gap that is 0.13 eV wider."]}, "run_times": {"this_property": ["r²SCAN single point with band energies, 6 runs (12 atoms, 288 k-points, spin-polarised): from 15 s (bands at 320 k-points) to 54 s (bands at 288 k-points) on 16 vCPUs, summing to 3.1 min.", "BoltzTraP2, band interpolation and Boltzmann transport (12 atoms, 10 bands, 679 irreducible k-points): 17 s on 4 vCPUs (AMD EPYC).", "Together these used 52 vCPU-minutes."]}}